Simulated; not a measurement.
{"property": "migration barrier of a dopant or an impurity", "host": "GaN", "host_structure": "wurtzite", "guest": "P", "defect": "interstitial P", "charge": 3, "unpaired_electrons": 0, "choice_of_charge": "A rough first look in r²SCAN tried the charges +5, +3, +1 and −1. This one was taken as the lowest of those over part of the gap. It needn't be the stable one at a given Fermi level.", "definition": "The highest point of the lowest path that was found on which the guest can travel without end in at least one direction, counted from the defect's lowest form (a form is a relaxed local minimum), at a fixed charge and spin. As for diffusion in equilibrium, the path needn't pass through that form, though a guest that starts there has to get out of it first. The guest may take a host atom's site while that atom stays beside it (within 3.3 Å for the lowest form, unless the path has a lower one, and about 4.7 Å on the way, or 0.3 Å more in the larger cell). It leaves out the energy to form the defect, and any trapping at others.", "method": "Plane-wave PAW DFT in our DFT code, on the host's r²SCAN lattice, with the supercell fixed and all atoms free. Forms were relaxed from many starts and joined by climbing-image elastic bands, in r²SCAN at 420 eV, in 96 sites with one mean-value k-point. The search then went on from its low forms and hops in 300 sites with one mean-value k-point. In all it took 132 relaxations and 120 bands in r²SCAN. r²SCAN's barrier is from single points on the deciding structures, at 520 eV with 2×2×2 k-points. HSE06's adds to each of those the change from r²SCAN to HSE06 in the 96-site cell, where both relaxed the forms and the bands. HSE06 had no search of its own. The barrier has no spin polarisation. Single points at 420 eV, with the searches' k-points, then tested the lowest form and the highest saddle against r²SCAN's triplet and, if that lay under 2.5 eV above, against a start with opposite spins. Warnings about magnetism can come from those. A charged cell has a uniform background, and no correction, which would nearly cancel in a barrier. There is no zero-point, thermal, spin–orbit or added dispersion term.", "known_errors": "Against measured barriers of interstitials, r²SCAN missed 13 in covalent semiconductors, mostly silicon, by 0.11 eV on average (at worst 0.75 too low); 5 of H, Li and He in TiO₂, SnO₂ and In₂O₃ by 0.42 eV on average (at worst 1.15 too low); and 10 loosely measured ones, most in nitrides, by 0.43 eV on average (at worst 1.15 too low). HSE06 did about as well. None was of a halogen or in HfO₂, ZrO₂ or Al₂O₃, and a measured barrier can include trapping or be along a harder direction. The search can miss a lower form or path. A second one, with other random starts and twice the effort, moved 3 of 97 barriers by over 0.1 eV. VASP, on the same structures, came within 0.02 eV of 18 r²SCAN barriers of closed-shell defects in hosts with a gap, on average, and 0.11 at worst.", "migration_barrier_eV": {"r2SCAN": 0.99, "HSE06": 1.23}, "r2SCAN_barrier_is_for_travel": "within the (0 0 1) plane", "directions": {"about": "These are r²SCAN's as relaxed, and those by extent count from form A. Directions and planes are in the conventional cell, and stand for their equivalents, which together may span more dimensions than one path does. All but the lowest had a lighter search, and so are upper bounds.", "r2SCAN_barriers_by_extent_of_travel_eV": {"within the (0 0 1) plane": 0.98, "in all three dimensions": 1.51}}, "path": {"about": "Structures and energies here are r²SCAN's as relaxed, before the final single points, and energies count from form A. A letter stands for all of a form's copies by symmetry, and a hop may be taken either way. Up to five of the lowest forms are listed, with those on the path. Other atoms than those named may lie well off their sites.", "forms": {"A": {"r2SCAN_energy_eV": 0.0, "is": "P between the sites. Nearest to the guest are 3 N at 1.73 Å."}, "B": {"r2SCAN_energy_eV": 0.22, "is": "P between the sites. Nearest to the guest are 3 N at 1.68 to 1.69 Å."}, "C": {"r2SCAN_energy_eV": 0.29, "is": "P between the sites. Nearest to the guest are 3 N at 1.67 to 1.79 Å."}, "D": {"r2SCAN_energy_eV": 0.34, "is": "P 0.4 Å from a site of Ga, with a displaced Ga atom 2.2 Å from it. Nearest to the guest are 3 N at 1.68 to 1.71 Å."}, "E": {"r2SCAN_energy_eV": 0.61, "is": "P between the sites. Nearest to the guest are 3 N at 1.66 to 1.84 Å."}, "F": {"r2SCAN_energy_eV": 0.91, "is": "P 0.8 Å from a site of Ga, with a displaced Ga atom 2.1 Å from it. Nearest to the guest are 2 N at 1.59 to 1.61 Å."}}, "hops": [{"hop": 1, "between": ["A", "C"], "largest_moves": "P by 0.7 Å and Ga by 0.6 Å", "r2SCAN_energies_along_it_eV": [0.0, 0.19, 0.42, 0.34, 0.28]}, {"hop": 2, "between": ["C", "F"], "largest_moves": "P by 1.2 Å", "r2SCAN_energies_along_it_eV": [0.28, 0.51, 0.8, 0.98, 0.91], "is_the_highest": true}], "a_sequence_of_hops_that_repeats": [1, 2, 2, 1], "at_the_highest_saddle": "Nearest to the guest are 2 N at 1.61 to 1.62 Å."}, "r2SCAN_as_relaxed_by_sites_in_the_supercell_eV": {"96": 1.03, "300": 0.98, "96, for the larger cell's form and saddle": 1.03}, "structures": {"about": "The cells are the host's r²SCAN ones. The atoms are those within 4.5 Å of the guest, in Å from it, as r²SCAN relaxed them. The saddle needn't lie beside the lowest form.", "space_group": "P6_3mc (186)", "conventional_cell_ang": [[3.183, 0.0, 0.0], [-1.591, 2.757, 0.0], [0.0, 0.0, 5.183]], "supercell_ang": [[0.0, 0.0, 15.55], [15.915, 0.0, 0.0], [-7.957, 13.783, 0.0]], "lowest_form": ["P 0.00 0.00 0.00", "N 1.39 -0.81 0.64", "N -1.40 -0.81 0.63", "N 0.00 1.61 0.63", "Ga 0.00 1.84 -1.66", "Ga 1.59 -0.92 -1.66", "Ga -1.60 -0.92 -1.65", "Ga 1.79 1.04 1.43", "Ga 0.00 -2.07 1.43", "Ga -1.80 1.04 1.43", "N 1.65 0.95 -2.12", "N 0.00 -1.91 -2.12", "N -1.66 0.95 -2.12", "N 3.22 1.86 0.56", "N 0.00 -3.72 0.56", "N -3.23 1.86 0.56", "N 1.61 0.93 3.29", "N 0.00 -1.87 3.28", "N -1.62 0.93 3.28", "Ga 3.25 -1.88 1.24", "Ga 0.00 3.76 1.24", "Ga -3.26 -1.88 1.24", "Ga 3.21 1.86 -1.41", "Ga 0.00 -3.71 -1.41", "Ga -3.22 1.86 -1.41", "N 3.20 -1.85 -2.03", "N 0.00 3.69 -2.03", "N -3.20 -1.85 -2.03", "Ga 1.61 -0.93 3.88", "Ga 0.00 1.86 3.88", "Ga -1.61 -0.93 3.88", "Ga 1.62 0.94 -4.08", "Ga 0.00 -1.88 -4.08", "Ga -1.63 0.94 -4.08"], "highest_saddle": ["P 0.00 0.00 0.00", "N -0.64 0.14 1.47", "N 0.83 1.01 -0.96", "Ga -1.40 -0.55 -1.63", "Ga 2.57 -0.12 -0.51", "Ga 0.99 1.05 2.22", "N 2.41 -0.04 1.43", "N -0.92 -2.33 -1.49", "Ga -0.80 -1.97 2.05", "N -2.56 0.88 -1.33", "Ga 0.76 -2.86 -0.62", "Ga 0.82 2.90 -0.47", "N 0.78 -2.79 1.34", "N 2.35 -1.89 -1.22", "N 0.83 2.80 1.46", "Ga -2.45 0.94 2.05", "Ga 0.78 0.86 -3.22", "Ga -2.40 2.71 -0.58", "Ga 2.38 -1.90 2.05", "N -0.87 -0.14 -3.60", "N -2.38 2.72 1.37", "N -0.81 3.62 -1.20", "N -2.39 -2.79 1.35", "Ga -2.50 -2.98 -0.59", "Ga -4.09 -0.08 -0.57", "Ga -0.82 -2.22 -3.43", "N -3.96 -0.05 1.37", "N 0.82 0.89 4.08", "N 3.99 0.88 -1.21", "Ga -0.81 3.66 2.07", "Ga -2.58 0.97 -3.33", "Ga 2.38 -1.92 -3.18", "N 2.35 -0.07 -3.76", "N -0.80 -1.87 3.96"]}, "warnings_in_any_run_including_those_set_aside": {"cutoff_below_recommended": "The cutoff of 420 eV is below the recommended 500 eV.", "neb_end_point": "The first end point is at least 0.323 eV higher than another geometry on the same side of the energy maximum, so the barrier from this end point is underestimated.", "lost_moment": "An atom or the cell lost its initial magnetic moment."}, "run_times": ["a first look at one charge, with several r²SCAN relaxations side by side, in our DFT code (97 atoms): 381 s on 16 vCPUs (AMD EPYC).", "a stretch of the search, which is many r²SCAN relaxations and elastic bands, in our DFT code, 5 runs (97 to 301 atoms): 1,028 to 7,148 s each on 16 vCPUs (AMD EPYC).", "r²SCAN single point, in our DFT code, 2 runs (97 atoms): 23 to 33 s each on 16 vCPUs (AMD EPYC).", "r²SCAN single point, at the higher cutoff and on the finer mesh, in our DFT code, 2 runs (301 atoms): 431 to 601 s each on 16 vCPUs (AMD EPYC).", "relaxations in r²SCAN and then in HSE06, in our DFT code (97 atoms): 110 s on 16 vCPUs (AMD EPYC).", "elastic bands in r²SCAN and then in HSE06, with their ends' relaxations, in our DFT code (97 atoms): 526 s on 16 vCPUs (AMD EPYC).", "HSE06 single point, in our DFT code (97 atoms): 64 s on 16 vCPUs (AMD EPYC).", "r²SCAN single points that test a closed shell against spin-polarised states, in our DFT code (301 atoms): 877 s on 16 vCPUs (Intel Xeon).", "r²SCAN and HSE06 single points that test a closed shell against spin-polarised states, in our DFT code, 2 runs (97 atoms): 299 to 320 s each on 16 vCPUs (AMD EPYC)."]}